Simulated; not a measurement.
{"formula": "BiCuF6", "space_group": "C2/m", "property": "refractive index and optical absorption", "method": {"name": "r²SCAN+rVV10 by independent particles, moved to HSE06's gap, without excitons, local fields, phonons or spin–orbit coupling", "program": "dft", "known_error": "We have no test on magnets, and in our tests on 54 other crystals with direct gaps over 1.2 eV, it missed the refractive index measured below the gap by 3% on average."}, "notes": ["In a magnet one shift for all transitions is crude, and those within an ion's own shell, which colour many such crystals, are missing. Local fields would lower the index and the absorption most for light polarised perpendicular to its layers. In our tests on four layered semiconductors, that index less the one within the layers was 0.2 to 0.6 too high, so a large birefringence may be half the real one, and a small one many times too small or of the wrong sign. If p, d or f levels of Bi form a band edge, spin–orbit coupling mixes them, which can brighten a weak or forbidden transition, though not one that parity forbids.", "The onsets share the error of HSE06's gap. In our tests on 44 magnetic insulators of 3d metals, HSE06 missed the measured gap, mostly an edge of absorption, by 0.7 eV on average, and was usually too wide.", "The remaining notes are on the crystal's structure and ground state.", "Without a U, the gap in r²SCAN+rVV10 of a compound with moments on an open d shell can be several times too narrow.", "r²SCAN+rVV10 can choose the wrong magnetic order, or give one to a crystal that really has none."], "values": {"refractive_index_at_long_wavelengths": 1.97, "electronic_permittivity": 3.86, "refractive_index_at_589_nm": 2.11, "refractive_index_at_589_nm_by_polarisation": {"along b": 1.9, "at 49° from c": 2.05, "at 39° from a": 2.35}, "birefringence_at_long_wavelengths": 0.288, "birefringence_at_589_nm": 0.444, "abbe_number": 6.8, "onset_of_direct_absorption_at_1_per_μm_eV": 3.07, "onset_above_band_gap_eV": 0.1, "onset_of_direct_absorption_at_10_per_μm_eV": 3.17, "direct_absorption_at_589_nm_per_μm": 0, "efficiency_of_an_ideal_solar_cell_0.5_μm_thick_by_direct_absorption_percent": 3.6}, "structure": {"cell": {"a": 5.541, "b": 7.491, "c": 4.813, "beta": 100.91}, "sites": [["Bi", "2a", 0, 0, 0], ["Cu", "2d", 0, 0.5, 0.5], ["F", "4i", 0.2146, 0, 0.6488], ["F", "8j", 0.1547, 0.333, 0.772]], "relaxed_in": "r²SCAN+rVV10", "starting_structure": "a calculated one from the Alexandria database"}, "ground_state": {"method": "r²SCAN+rVV10", "program": "dft", "energy_above_hull_meV_per_atom": 80, "magnetic_order": "antiferromagnetic"}, "notes_on_the_results": {"notes": ["Every transition is moved up by 1.40 eV, which makes the least direct gap 3.04 eV, as in HSE06. The band gap in HSE06 is 2.98 eV, and without phonons nothing is absorbed between the two.", "The transition across r²SCAN+rVV10's least direct gap is weak: its Kane energy 2|p|²/m is 0.02 eV, as a mean over polarisations. No transition at that point up to 3.0 eV higher has a mean Kane energy of 1 eV.", "The polarisations' onsets lie close together: their spread, from where one reaches 1 per μm to where all do, is 0.07 eV.", "Up to 10 eV, the mean ε₂, smoothed by 0.1 eV, has 6 peaks, of which the lowest in energy and the most prominent are 6.4 at 3.3 eV, 2.4 at 6.2 eV, 3.6 at 8.7 eV and 3.6 at 9.6 eV.", "Sunlight (AM1.5G) offers 2.0 mA/cm² above the band gap of 2.98 eV, of which a film 500 nm thick on a mirror, with no reflection at its front, absorbs 1.5 by direct transitions. With only the radiative loss of a perfect absorber with that gap, a film's efficiency would be 3.6%."]}, "run_times": {"this_property": ["HSE06 single point with band energies (16 atoms, 45 k-points, bands at 9 k-points, spin-polarised): 35 s on 16 vCPUs (AMD EPYC).", "r²SCAN+rVV10 single point with independent-particle optics (16 atoms, 216 k-points, 108-point k-mesh for the optics, 121 bands, k·p interpolation between the k-points, spin-polarised): 49 s on 16 vCPUs (AMD EPYC).", "r²SCAN+rVV10 single point with independent-particle optics (16 atoms, 216 k-points, 1 k-point for the optics, 23 empty bands, spin-polarised): 25 s on 16 vCPUs (AMD EPYC).", "Together these used 29 vCPU-minutes."]}}